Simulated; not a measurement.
{"formula": "CsLiNpTe3", "space_group": "Cmcm", "property": "effective masses", "method": {"name": "r²SCAN+rVV10 without spin–orbit coupling or phonons, as the bare bands' conductivity masses, averaged over each edge's carriers at 300 K", "program": "The DFT code and BoltzTraP2 26.3.1", "known_error": "We have no test on magnets or on bands as narrow as its electrons', whose masses depend strongly on the functional, and whose real carriers often hop as small polarons."}, "notes": ["A carrier's mass is the harmonic mean over directions.", "The distance to the next band is the least at one k-point, among the states within 0.1 eV of the edge.", "The masses are averaged over magnetic domains.", "The moments are held in their order, which a real crystal may have lost at 300 K. Another order, even of nearly the same energy, can halve or double a heavy mass.", "Values are capped at 50 mₑ. A heavier mass is only rough, and the interpolation's noise can make it far too light.", "In reality an actinide's 5f bands are much changed by spin–orbit coupling and by correlation, which are left out, so the figures for any edge that is made of them are only a rough guide.", "The remaining notes are on the crystal's structure and ground state.", "A partly filled 5f shell has several states in r²SCAN, and a calculation can end in one that is up to 0.1 eV per atom above the lowest, with another gap and another ranking of the magnetic orders.", "The ground state's moments on neptunium are the spins alone, without the orbital moments that spin–orbit coupling brings. The real moments on neptunium, and their order, may be quite different, or they may vanish.", "With moments on an open 5f shell, the gap in r²SCAN+rVV10 was typically one to two thirds of HSE06's in our tests, both without spin–orbit coupling, which may narrow them.", "With spin–orbit coupling a gap in r²SCAN+rVV10 is usually too narrow, so it needn't be nearer the real one than the gap without.", "r²SCAN+rVV10 can choose the wrong magnetic order, or give one to a crystal that really has none."], "caution": "Some of these results are doubtful; see the notes after them.", "structure": {"cell": {"a": 4.52, "b": 16.164, "c": 11.743}, "sites": [["Cs", "4c", 0, 0.2574, 0.25], ["Li", "4c", 0, 0.5417, 0.25], ["Np", "4a", 0, 0, 0], ["Te", "4c", 0, 0.947, 0.25], ["Te", "8f", 0, 0.3756, 0.5457]], "relaxed_in": "r²SCAN+rVV10", "starting_structure": "a calculated one from the Open Quantum Materials Database"}, "values": {"electron_mass_mₑ": 5.2, "electron_masses_by_direction_mₑ": {"along a": 1.9, "along b": 39, "along c": "over 50"}, "electron_density_of_states_mass_mₑ": 11, "effective_density_of_conduction_states_at_300_K_per_cm3": 9.6e+20, "distance_to_the_next_conduction_band_of_its_spin_eV": 0.0, "hole_mass_mₑ": 2.2, "hole_masses_by_direction_mₑ": {"along b": 1.8, "along a": 2.3, "along c": 2.6}, "hole_density_of_states_mass_mₑ": 3.2, "effective_density_of_valence_states_at_300_K_per_cm3": 1.5e+20, "distance_to_the_next_valence_band_of_its_spin_eV": 0.0}, "ground_state": {"method": "r²SCAN+rVV10", "program": "dft", "energy_above_hull_meV_per_atom": 20, "magnetic_order": "antiferromagnetic"}, "notes_on_the_results": {"notes": ["Electrons: 1.86 mₑ along a, 39.4 along b and 63 along c, with a harmonic mean of 5.17. Their density-of-states mass, with all bands and valleys, is 11.3 mₑ. Two bands of one spin meet at the edge, to within 5 meV.", "HSE06 puts a band edge in another valley, so the masses may differ from these.", "The magnetic cell is twice as large as the crystal's primitive cell. That folds the bands, so the next band can be the same one, brought from another wavevector.", "The remaining notes are on the crystal's structure and ground state.", "The ground state's band edges weren't searched for again with spin–orbit coupling, so its gap with that may be too wide."]}, "run_times": {"this_property": ["r²SCAN+rVV10 single point with band energies, 7 runs (24 atoms, 48 k-points, spin-polarised): from 3.5 min (bands at 26 k-points) to 14 min (bands at 146 k-points) on 16 vCPUs, summing to 63 min.", "BoltzTraP2, band interpolation and Boltzmann transport (24 atoms, 36 bands, 578 irreducible k-points): 24 s on 4 vCPUs (AMD EPYC).", "Together these used 17 vCPU-hours."]}}